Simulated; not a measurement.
{"formula": "ZnCoO(PO4)", "space_group": "P-1", "property": "refractive index and optical absorption", "method": {"name": "r²SCAN+U by independent particles, moved to HSE06's gap, without excitons, local fields, phonons or spin–orbit coupling", "program": "dft", "known_error": "We have no test on magnets, and in our tests on 54 other crystals with direct gaps over 1.2 eV, it missed the refractive index measured below the gap by 3% on average."}, "notes": ["In a magnet one shift for all transitions is crude, and those within an ion's own shell, which colour many such crystals, are missing.", "The onsets share the error of HSE06's gap. In our tests on 44 magnetic insulators of 3d metals, HSE06 missed the measured gap, mostly an edge of absorption, by 0.7 eV on average, and was usually too wide.", "The remaining notes are on the crystal's structure and ground state.", "In our tests on oxides, the gap in r²SCAN with a U missed measured ones by 0.5 eV on average, and was about as often too wide as too narrow.", "r²SCAN+U can choose the wrong magnetic order, or give one to a crystal that really has none."], "structure": {"cell": {"a": 5.136, "b": 5.484, "c": 6.833, "alpha": 105.14, "beta": 106.13, "gamma": 100.36}, "sites": [["Zn", "2i", 0.2722, 0.6546, 0.2648], ["Co", "1a", 0, 0, 0], ["Co", "1b", 0, 0, 0.5], ["P", "2i", 0.3277, 0.6402, 0.7603], ["O", "2i", 0.0912, 0.638, 0.8634], ["O", "2i", 0.1086, 0.9468, 0.262], ["O", "2i", 0.2603, 0.7662, 0.5825], ["O", "2i", 0.3356, 0.3528, 0.6562], ["O", "2i", 0.3888, 0.2264, 0.0645]], "relaxed_in": "r²SCAN+U (U = 2.3 eV on Co)", "starting_structure": "a calculated one from the Materials Project"}, "values": {"refractive_index_at_long_wavelengths": 1.98, "electronic_permittivity": 3.93, "refractive_index_at_589_nm": 2.09, "refractive_index_at_589_nm_by_polarisation": {"at 47° from b": 1.87, "at 34° from a": 1.94, "along c": 2.42}, "birefringence_at_long_wavelengths": 0.393, "birefringence_at_589_nm": 0.554, "abbe_number": 9.2, "onset_of_direct_absorption_at_1_per_μm_eV": 3.08, "onset_above_band_gap_eV": 0.02, "onset_of_direct_absorption_at_10_per_μm_eV": 3.16, "direct_absorption_at_589_nm_per_μm": 0, "efficiency_of_an_ideal_solar_cell_0.5_μm_thick_by_direct_absorption_percent": 3.6}, "ground_state": {"method": "r²SCAN+U", "program": "dft", "energy_above_hull_meV_per_atom": 49, "magnetic_order": "antiferromagnetic", "kind_of_order_is_decided_in_this_method": false}, "notes_on_the_results": {"notes": ["Every transition is moved up by 1.37 eV, which makes the least direct gap 3.08 eV, as in HSE06. The band gap in HSE06 is 3.06 eV, and without phonons nothing is absorbed between the two.", "The transition across r²SCAN+U's least direct gap is weak: its Kane energy 2|p|²/m is 0.30 eV, as a mean over polarisations. That is summed over the 2 transitions within about 0.03 eV of the lowest. No transition at that point up to 3.0 eV higher has a mean Kane energy of 1 eV. But absorption is strong just above that gap, so the transition across the least direct gap doesn't describe the edge.", "Some polarisation reaches 1 per μm at 3.08 eV, and at 3.19 eV all of them do, a spread of 0.11 eV. The first polarisation lies along c and the last at 33° from a, 89° apart.", "Up to 10 eV, the mean ε₂, smoothed by 0.1 eV, has peaks of 3.1 at 3.3 eV, 3.3 at 3.9 eV, 2.1 at 5.8 eV and 1.5 at 8.9 eV.", "Sunlight (AM1.5G) offers 1.6 mA/cm² above the band gap of 3.06 eV, of which a film 500 nm thick on a mirror, with no reflection at its front, absorbs 1.4. With only the radiative loss of a perfect absorber with that gap, a film's efficiency would be 3.6%.", "The remaining notes are on the crystal's structure and ground state.", "The crystal's relaxation began in space group P1 with 16 atoms in the primitive cell, and ended within 0.03 Å of the higher symmetry of space group P-1."]}, "run_times": {"this_property": ["HSE06 single point with band energies, 2 runs (32 atoms, 24 k-points, bands at 6 k-points, spin-polarised): 1.9 to 3.8 min each on 16 vCPUs.", "PBEsol+U single point, 2 runs (32 atoms, 12 k-points, spin-polarised): 17 to 29 s each on 4 vCPUs (Intel Xeon).", "PBEsol+U search for the lowest filling of the orbitals (32 atoms, 12 k-points, spin-polarised, light settings): 91 s on 4 vCPUs (Intel Xeon).", "r²SCAN+U single point with independent-particle optics (32 atoms, 120 k-points, 229 bands, k·p interpolation between the k-points, spin-polarised): 4.6 min on 16 vCPUs (AMD EPYC).", "r²SCAN+U single point with independent-particle optics (32 atoms, 120 k-points, 1 k-point for the optics, 63 empty bands, spin-polarised): 2.2 min on 16 vCPUs (AMD EPYC).", "Together these used 3.5 vCPU-hours."]}}